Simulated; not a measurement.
{"formula": "Nb2Rh4Zn3", "space_group": "C2/m", "property": "vacancy", "of": {"defect": "Nb vacancy", "ends_as": "Zn on Nb's site beside a vacancy of Zn", "charge": 0}, "method": {"name": "r²SCAN supercell, relaxed in a fixed cell", "program": "dft", "known_error": "In 25 pure metals the vacancy's energy was 0.3 eV from the measured one on average and up to 1.1 eV off; no alloy or metallic compound was checked, and of magnetic compounds only two oxides, whose O vacancies were 0.3 and 0.9 eV too high."}, "notes": ["It is in a supercell of 72 atoms that repeats every 10.3 Å.", "In the compound the chemical potential of Nb is at most its element's, and wherever it is lower, the vacancy costs less by as much."], "values": {"formation_energy_with_its_atom_put_in_its_element_eV": 2.4, "the_same_with_no_atom_moved_eV": 3.12, "element_as": "bcc Nb (space group Im-3m)", "change_of_net_moment_muB": 0.0}, "structure": {"cell": {"a": 8.266, "b": 3.946, "c": 8.19, "beta": 102.52}, "sites": [["Nb", "4i", 0.3277, 0, 0.7803], ["Rh", "4i", 0.0126, 0, 0.332], ["Rh", "4i", 0.3378, 0, 0.1094], ["Zn", "2a", 0, 0, 0], ["Zn", "4i", 0.3433, 0, 0.4435]], "relaxed_in": "r²SCAN", "starting_structure": "a calculated one from the Alexandria database"}, "ground_state": {"method": "r²SCAN", "program": "dft", "energy_above_hull_meV_per_atom": 55, "magnetic_order": "none"}, "notes_on_the_results": {"notes": ["Relaxing moves the nearest atoms: 7 Rh by 0.03 Å inwards on average; 5 Zn by between 2.82 Å inwards and 0.01 Å outwards. One Zn atom moves into the empty site and leaves its own, so the defect is an antisite beside a vacancy of Zn. The distances that shorten by 0.4 Å or more, to under 3.6 Å, are 4 Rh–Zn from 4.83 to 2.66 Å, 1 Zn–Zn from 4.10 to 2.81 Å, 1 Zn–Zn from 5.69 to 2.86 Å, 1 Zn–Zn from 3.95 to 2.86 Å and 2 Zn–Zn from 4.57 to 3.54 Å.", "A learned potential (PET-OMat) gave DFT its first guess, and found no other low minimum by pushing the atoms around this vacancy. The potential also relaxed nearby atoms of other elements into the empty site. Only its lowest result was a further starting structure for DFT, with one Zn moved in from 2.9 Å away. That led to the lowest form. A form with the site still empty could persist behind a barrier, which wasn't calculated. Such a search can miss a still lower form. Also relaxed: the same site from its first guess, 0.43 eV higher (its largest move is Zn's 0.23 Å)."]}, "run_times": {"this_property": ["The learned potential PET-OMat, relaxations of a supercell with a vacancy (71 atoms, 1 defect position): 37 s on 16 vCPUs (AMD EPYC).", "r²SCAN relaxation in a fixed cell (71 atoms, 24 k-points, 5 steps): 1.9 min on 16 vCPUs (Intel Xeon).", "r²SCAN single point, 5 runs: from 11 s (9 atoms, 1,152 k-points) to 3.5 min (71 atoms, 144 k-points) on 16 vCPUs, summing to 8.7 min.", "r²SCAN single point (9 atoms, 192 k-points): 39 s on 4 vCPUs (Intel Xeon).", "r²SCAN relaxation in a fixed cell, 2 runs (24 k-points): 5.9 min (71 atoms, 4 steps) and 7.6 min (72 atoms, 5 steps) on 16 vCPUs (Intel Xeon).", "r²SCAN single point, 3 runs (71 atoms): from 3.9 min to 11 min (both of those: 24 k-points, spin-polarised) on 16 vCPUs (Intel Xeon), summing to 25 min.", "Together these used 13 vCPU-hours.", "Its runs, timed or not, include those on the perfect crystal, but not any shared ones behind its element's energy.", "Besides those, the learned potential PET-OMat, relaxations with an atom of another element moved into the empty site: 19 min on 16 vCPUs (AMD EPYC), for 64 vacancies at once."]}}